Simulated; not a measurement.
{"formula": "Sc8InAl2", "space_group": "Immm", "property": "magnetic ground state among collinear orders", "method": {"name": "r²SCAN", "program": "our DFT code", "known_error": "On metals with no moment on V to Ni or in an f shell in our tests, it told rightly whether a magnet has a net moment or is an antiferromagnet in 4 of 7, gave moments to 7 of 18 that have no magnetic order, and made weak magnets' moments several times too large. Its competing phases and elements may have used any of our builds. Put on one zero, their energies agreed within 0.13 meV per atom in nine of ten, but about one magnetic run in fifty ended in another state."}, "notes": ["The moments are spins alone, and a site's is that within a sphere whose radius is about 0.4 of its atom's shortest bond.", "A label such as Sc1 counts that element's sites, in the structure's order.", "r²SCAN can give a metal moments that are too large, or that the real one lacks, and can choose the wrong order."], "caution": "Some of these results are doubtful; see the notes after them.", "values": {"magnetic_order": "antiferromagnetic", "kind_of_order_is_decided_in_this_method": true, "net_moment_μB_per_formula_unit": 0.0, "site_moments_μB": {"Sc1": [0.51, -0.51], "Sc2": [0.46, -0.46], "Sc3": [0.26, -0.26], "In": [0.07, -0.07]}, "list_of_orders": [{"order": "the ground state's order (spins opposed in none of the Sc1–Sc1 pairs at 3.00 Å, all of the Sc2–Sc3 pairs at 3.13 Å, none of the Sc1–Sc3 pairs at 3.22 Å, all of the Sc3–Sc3 pairs at 3.58 Å, none of the Sc2–Sc2 pairs at 4.33 Å and none of the Sc1–Sc1 pairs at 4.71 Å)", "energy_meV_per_magnetic_atom": -4.9}, {"order": "parallel spins", "energy_meV_per_magnetic_atom": 0}, {"order": "spins opposed in none of the Sc1–Sc1 pairs at 3.00 Å, all of the Sc2–Sc3 pairs at 3.13 Å, half of the Sc1–Sc3 pairs at 3.22 Å and all of the Sc1–Sc1 pairs at 4.71 Å (0.3 μB on only 5/8 of the Sc)", "energy_meV_per_magnetic_atom": 17.3}, {"order": "spins opposed in all of the Sc1–Sc1 pairs at 3.00 Å, none of the Sc2–Sc2 pairs at 4.33 Å and all of the Sc1–Sc1 pairs at 4.71 Å (0.4 μB on only half of the Sc)", "energy_meV_per_magnetic_atom": 21}]}, "structure": {"cell": {"a": 4.708, "b": 7.562, "c": 14.042}, "sites": [["Sc", "4g", 0, 0.3011, 0], ["Sc", "4i", 0, 0, 0.1514], ["Sc", "8l", 0, 0.2155, 0.3429], ["In", "2b", 0, 0.5, 0.5], ["Al", "4j", 0.5, 0, 0.3078]], "relaxed_in": "r²SCAN", "starting_structure": "a calculated one from the Alexandria database"}, "ground_state": {"method": "r²SCAN", "program": "our DFT code", "energy_above_hull_meV_per_atom": 80}, "repeats": [{"of": "relaxation and ground state", "report": ["VASP relaxed Sc₈InAl₂ again in r²SCAN, from our DFT code's structure but with its own starting spins, with VASP's own PAW files and energies of the elements. Our DFT code's values are in brackets.", "It has space group C2/m, where our DFT code's has space group Immm.", "Formation energy: −0.279 eV per atom (−0.268).", "Volume: 22.51 Å³ per atom (22.72).", "Gap: 0.00 eV (0.00).", "Net moment: 0.00 μB per formula unit (0.00).", "Largest site moment: 0.39 μB (0.51).", "Magnetism: antiferromagnetic, with no net moment. Spins are parallel out to 3.14 Å, and opposed in all of the Sc4–Sc4 pairs at 3.19 Å and in none of the Sc1–Sc3 pairs at 3.23 Å. The moments within atomic spheres, whose radii are about 0.4 of each atom's shortest bond and so grow with it, are Sc4 ±0.39, Sc3 ±0.30, Sc1 ±0.22, Sc2 ±0.12, In ±0.06, Al ±0.03 μB.", "This is the lowest state found from 60 collinear starts. On the structure relaxed from parallel spins, rougher runs with fewer k-points give the states these energies in meV per magnetic atom, by the share of Sc–Sc pairs that are opposed: none at 2.99 Å, half at 3.13 Å and none at 4.71 Å (0.4 μB on Sc), −6.4; all at 2.99 Å, 1/4 at 3.13 Å and none at 4.71 Å, −6.2; parallel, 0; none at 2.99 Å, half at 3.13 Å and all at 4.71 Å (0.3 μB on only 5/8 of the Sc), +22. The order that ends lowest has all at 2.99 Å, none at 3.13 Å and none at 4.71 Å opposed. With each relaxed and with the full k-points, this state lies 31 meV per magnetic atom below parallel spins. The list leaves out further states, from +24 up. The atoms that count as magnetic here are 3/4 of the Sc.", "This order ends lower than any in the list, after a relaxation that strains the crystal by up to 3.0% and shifts atoms by up to 0.64 Å.", "A start with parallel spins that is relaxed from this order's structure ends 5.4 meV per magnetic atom above it. So the larger difference holds a change of structure, and isn't counted as a coupling of the spins."], "run_times": {"this_calculation": ["VASP, r²SCAN single point, 20 runs (11 atoms, light settings): from 6.4 min (24 k-points, spin-polarised) to 64 min (135 k-points, spin-polarised) on 4 vCPUs (AMD EPYC), summing to 6.9 h.", "VASP, r²SCAN single point, 50 runs (spin-polarised): from 5.8 min (11 atoms, 135 k-points, light settings) to 3.2 h (22 atoms, 96 k-points, light settings) on 16 vCPUs, summing to 30 h.", "VASP, r²SCAN single point (22 atoms, 144 k-points, spin-polarised): 40 min on 32 vCPUs (AMD EPYC).", "The learned potential PET-OMat, finite-difference Hessian to precondition DFT's relaxation, 3 runs: from 10 s (11 atoms) to 19 s (22 atoms) on 4 vCPUs (AMD EPYC), summing to 39 s.", "VASP, r²SCAN relaxation (11 atoms, 96 k-points, spin-polarised, 4 steps): 23 min on 16 vCPUs (Intel Xeon).", "VASP, r²SCAN relaxation, 2 runs (22 atoms, 54 k-points, spin-polarised): 61 min (4 steps) and 1.9 h (12 steps) on 32 vCPUs (AMD EPYC).", "VASP, r²SCAN single point with band energies (22 atoms, 144 k-points, bands at 98 k-points, spin-polarised): 2.0 h on 32 vCPUs (Intel Xeon).", "Together these used 686 vCPU-hours."]}}], "notes_on_the_results": {"notes": ["By their coarse meshes of k-points, the list's energies can be several meV off.", "Spins are parallel out to 3.12 Å, and opposed in all of the Sc2–Sc3 pairs at 3.14 Å and in none at 3.19 Å. The spins form (001) layers 2.2 to 2.7 Å apart, three up and three down.", "This is the lowest state found from 58 collinear starts. The list's distances and energies, per Sc, are from rougher runs with fewer k-points, on the structure relaxed from parallel spins. With the two compared states relaxed and with the full k-points, this state lies 5.5 meV per Sc below parallel spins. The list leaves out further states, from +18.4 up."]}}